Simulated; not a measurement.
{"material": "In on AlSb(001)", "family": "semiconductors under one contact", "design": {"semiconductor": "AlSb", "face": "(001)", "contact": "In"}, "name": "In on AlSb(001)", "semiconductor": "AlSb", "semiconductor_face": "(001)", "contact": "In", "contact_structure": "body-centred tetragonal", "contact_space_group": "I4/mmm", "spin": "none, so any magnetic order is left out", "terminating_element": null, "segregated_element": null, "method": "Periodic cells of alternating semiconductor and contact, each with two interfaces and its own orientation of the contact, which takes the strain. The learned potential PET-MAD chose each cell's endings and arrangement. Our DFT code then relaxed all but the semiconductor's middle in r²SCAN (PAW, 480 eV). A barrier joins r²SCAN's Fermi level to the bulk's HSE06 band edges through the electrostatic potential in that middle, with spin–orbit coupling in the valence edge. It and the interface energy are means of the cell's two interfaces. The interface energy is against the bulk semiconductor and the strained contact, whose strain energy is the learned potential's, at the chemical potentials given, which are in the middle of any range that is left free, and against the pure element for any added atoms. That with no reservoir has each cell at the potentials that favour it least, of those that the two crystals allow. A relaxation has settled once its forces are under 0.12 eV/Å and the next step promises under 0.03 eV, or once they are under 0.35 eV/Å and two steps have gained under 0.03 eV.", "check_against_measurements": {"summary": "The calculated electron barriers were compared with 84 published values, for cleanly laid metals and a few silicides on 16 semiconductors, and their difference between two semiconductors under one contact was 0.42 eV off (root mean square), or 0.38 eV without two partly finished cases. Diamond, SiC, GaN and ZnO were then set aside, as their barriers had been 0.6 to 1.2 eV off in separate checks of changing the contact, and on the other eleven it was 0.30 eV off, against 0.58 eV for predicting none, with barriers that were 0.16 eV too low on average, and nearly 0.4 eV on ZnS, ZnTe and CdTe. The difference between two contacts on one III–V crystal was worse than predicting none, and so was that between two nitrides or other such compounds on Si or Ge. On Ge, counting a later comparison, six of the seven contacts that were calculated under 0.35 eV measure 0.49 to 0.60. The ordered alloys, InAs, GaSb, AlSb, AlP, BP, BAs, BeTe, CdSe, the polar faces of CdS, compound contacts on any of these but Si and Ge, hole barriers, interface energies and the effect of changing the face are unchecked.", "properties": {"electron barrier": {"bar": "missed, with an error in a change of 0.42 eV, against a bar of 0.40 and 1.50 for predicting no change, once two partly finished cases are counted", "least_change_taken_as_resolved": "0.45 eV"}}, "failed": {"a barrier's change between two contacts on one III–V crystal": "an error in a change of 0.22 eV, against a bar of 0.40 and 0.17 for predicting no change", "a barrier's change between two nitrides or other such compounds on Si or Ge": "an error in a change of 0.36 eV, against a bar of 0.40 and 0.26 for predicting no change"}}, "notes": ["every interface is clean and at 0 K; the search lets the outer 3 to 4 Å of each crystal mix, which for a reactive metal can take up most or all of the contact, as that may be only 11 Å thick", "the search is short and can miss the lowest arrangement, and the barriers have no image lowering or band bending", "the k-mesh is shifted to leave out the zone's centre, so states at a band's very edge aren't sampled; a negative barrier means that the Fermi level lies in the band, and its size is rough", "VASP supplied the band edges' small steps from the k-mesh to the true extrema, and the spin–orbit shift"], "caution": "Some of these results are doubtful; see the notes after them.", "electron_barrier_eV": 1.14, "hole_barrier_eV": 0.43, "hse06_band_gap_eV": 1.57, "interface_energy_J_per_m2": 0.33, "interface_energy_with_no_reservoir_J_per_m2": 0.44, "values_are": "means over the cells", "cells_without_a_result": 0, "barrier_standard_error_eV": 0.08, "barrier_standard_error_is": "from the 0.14 eV by which such a contact's cells usually scatter", "chemical_potentials_against_the_elements_eV": {"Al": -0.27, "Sb": -0.27, "In": 0.0}, "cells": [{"contact_face": "(101)", "contact_strains_percent": [3.7, -4.7], "area_angstrom2": 38.2, "formula": "Al16In22Sb18", "electron_barrier_eV": 1.15, "hole_barrier_eV": 0.43, "interface_energy_J_per_m2": 0.34, "k_mesh": [4, 4, 1], "largest_force_eV_per_angstrom": 0.087, "relaxation_settled": true, "thickest_mixed_layer_angstrom": 0.0, "contact_atoms": 22, "contact_atoms_over_3.6_angstrom_from_the_semiconductors": 18, "structure_from_the_learned_potential": {"lattice_angstrom": [[4.37, 4.37, 0.0], [-4.37, 4.37, 0.0], [-0.339, 0.243, 42.874]], "species": ["In", "In", "In", "In", "In", "In", "Sb", "Sb", "Al", "Al", "Sb", "Sb", "Al", "Al", "Sb", "Sb", "Al", "Al", "Sb", "Sb", "Al", "Al", "Sb", "Sb", "Al", "Al", "Sb", "Sb", "Al", "Al", "Sb", "Sb", "Al", "Al", "Sb", "Sb", "Al", "Al", "Sb", "Sb", "In", "In", "In", "In", "In", "In", "In", "In", "In", "In", "In", "In", "In", "In", "In", "In"], "cartesian_positions_angstrom": [[-0.321, 7.058, -17.635], [0.362, 2.604, -17.557], [2.188, 5.168, -16.913], [-2.168, 4.699, -16.843], [0.04, 4.368, -14.937], [-0.02, -0.01, -14.926], [0.006, 2.189, -13.134], [-0.012, 6.547, -13.131], [-2.19, 6.549, -11.59], [2.183, 6.566, -11.606], [-2.187, 4.368, -10.046], [2.186, 4.376, -10.061], [0.004, 4.372, -8.501], [4.364, 4.372, -8.499], [0.001, 2.187, -6.958], [0.0, 6.556, -6.957], [-2.185, 2.185, -5.408], [2.185, 2.185, -5.408], [-2.185, 4.37, -3.863], [2.185, 4.37, -3.863], [0.0, 0.0, -2.318], [0.0, 4.37, -2.318], [0.0, 2.185, -0.772], [0.0, 6.555, -0.772], [2.185, 6.555, 0.772], [2.185, 2.185, 0.772], [-2.185, 4.37, 2.318], [2.185, 4.37, 2.318], [0.0, 0.0, 3.863], [0.0, 4.37, 3.863], [0.0, 2.185, 5.408], [0.0, 6.555, 5.408], [-2.186, 2.18, 6.953], [2.184, 2.184, 6.952], [2.185, 4.366, 8.507], [-2.183, 4.367, 8.5], [-4.366, 4.367, 10.047], [-0.004, 4.364, 10.053], [0.009, 6.553, 11.583], [0.005, 2.178, 11.588], [-2.175, 6.578, 13.343], [2.188, 6.509, 13.35], [-2.173, 4.359, 15.164], [2.132, 4.359, 15.216], [-0.018, 8.725, 17.232], [-0.026, 4.299, 17.302], [-2.252, 2.163, 17.463], [2.214, 2.135, 17.385], [-2.12, 4.029, 20.396], [3.454, 3.154, 20.02], [0.108, 1.952, 19.766], [1.056, 5.166, 20.11], [1.913, 7.692, 23.432], [1.977, 2.251, 22.612], [3.618, 5.076, 22.715], [0.309, 4.978, 23.058]]}, "structure_relaxed_in_r2scan": {"lattice_angstrom": [[4.37, 4.37, 0.0], [-4.37, 4.37, 0.0], [-0.272, 1.157, 42.405]], "species": ["In", "In", "In", "In", "In", "In", "Sb", "Sb", "Al", "Al", "Sb", "Sb", "Al", "Al", "Sb", "Sb", "Al", "Al", "Sb", "Sb", "Al", "Al", "Sb", "Sb", "Al", "Al", "Sb", "Sb", "Al", "Al", "Sb", "Sb", "Al", "Al", "Sb", "Sb", "Al", "Al", "Sb", "Sb", "In", "In", "In", "In", "In", "In", "In", "In", "In", "In", "In", "In", "In", "In", "In", "In"], "cartesian_positions_angstrom": [[-0.142, 6.698, -17.526], [0.169, 2.361, -17.532], [2.196, 4.608, -16.98], [-2.196, 4.492, -16.802], [0.033, 4.48, -14.885], [-0.042, 0.109, -14.873], [0.009, 2.287, -13.084], [0.002, 6.651, -13.082], [-2.18, 6.605, -11.549], [2.191, 6.626, -11.555], [-2.181, 4.423, -10.004], [2.189, 4.426, -10.021], [0.008, 4.405, -8.478], [4.37, 4.404, -8.478], [0.001, 2.214, -6.944], [0.001, 6.584, -6.943], [-2.185, 2.185, -5.408], [2.185, 2.185, -5.408], [-2.185, 4.37, -3.863], [2.185, 4.37, -3.863], [0.0, 0.0, -2.318], [0.0, 4.37, -2.318], [0.0, 2.185, -0.772], [0.0, 6.555, -0.772], [2.185, 6.555, 0.772], [2.185, 2.185, 0.772], [-2.185, 4.37, 2.318], [2.185, 4.37, 2.318], [0.0, 0.0, 3.863], [0.0, 4.37, 3.863], [0.0, 2.185, 5.408], [0.0, 6.555, 5.408], [-2.188, 2.181, 6.944], [2.182, 2.183, 6.943], [2.16, 4.365, 8.481], [-2.2, 4.367, 8.478], [-4.392, 4.368, 10.005], [-0.026, 4.369, 10.028], [-0.034, 6.563, 11.546], [-0.047, 2.169, 11.544], [-2.23, 6.471, 13.304], [2.14, 6.452, 13.33], [-2.11, 4.291, 15.161], [1.977, 4.261, 15.18], [-0.078, 8.596, 17.128], [-0.103, 4.227, 17.377], [-2.285, 2.05, 17.446], [2.08, 2.048, 17.455], [-2.179, 4.23, 19.98], [4.264, 2.192, 19.524], [-0.11, 1.905, 19.537], [1.963, 4.237, 19.944], [1.926, 8.176, 23.068], [1.91, 2.641, 22.684], [3.554, 5.584, 22.673], [0.286, 5.6, 22.61]]}}, {"contact_face": "(001)", "contact_strains_percent": [0.4, 0.4], "area_angstrom2": 95.5, "formula": "Al40In47Sb45", "electron_barrier_eV": 1.16, "hole_barrier_eV": 0.41, "interface_energy_J_per_m2": 0.3, "k_mesh": [4, 4, 1], "largest_force_eV_per_angstrom": 0.081, "relaxation_settled": true, "thickest_mixed_layer_angstrom": 0.0, "contact_atoms": 47, "contact_atoms_over_3.6_angstrom_from_the_semiconductors": 37, "structure_from_the_learned_potential": {"lattice_angstrom": [[4.37, 8.74, 0.0], [-8.74, 4.37, 0.0], [-2.097, 3.938, 40.495]], "species": ["In", "In", "In", "In", "In", "In", "In", "In", "In", "In", "In", "In", "In", "In", "In", "Sb", "Sb", "Sb", "Sb", "Sb", "Al", "Al", "Al", "Al", "Al", "Sb", "Sb", "Sb", "Sb", "Sb", "Al", "Al", "Al", "Al", "Al", "Sb", "Sb", "Sb", "Sb", "Sb", "Al", "Al", "Al", "Al", "Al", "Sb", "Sb", "Sb", "Sb", "Sb", "Al", "Al", "Al", "Al", "Al", "Sb", "Sb", "Sb", "Sb", "Sb", "Al", "Al", "Al", "Al", "Al", "Sb", "Sb", "Sb", "Sb", "Sb", "Al", "Al", "Al", "Al", "Al", "Sb", "Sb", "Sb", "Sb", "Sb", "Al", "Al", "Al", "Al", "Al", "Sb", "Sb", "Sb", "Sb", "Sb", "Al", "Al", "Al", "Al", "Al", "Sb", "Sb", "Sb", "Sb", "Sb", "In", "In", "In", "In", "In", "In", "In", "In", "In", "In", "In", "In", "In", "In", "In", "In", "In", "In", "In", "In", "In", "In", "In", "In", "In", "In", "In", "In", "In", "In", "In", "In"], "cartesian_positions_angstrom": [[-0.118, 9.792, -17.839], [-5.178, 7.846, -17.69], [-3.797, 11.179, -17.528], [1.806, 6.051, -17.492], [-1.283, 5.942, -17.307], [-6.591, 5.138, -17.436], [-3.575, 3.909, -17.334], [-0.408, 2.683, -17.231], [2.577, 8.782, -16.493], [-2.489, 8.585, -16.361], [-8.136, 4.425, -14.759], [-5.077, 4.378, -14.833], [0.106, 8.766, -14.871], [0.739, 4.372, -15.008], [-5.024, 8.709, -14.737], [0.019, 6.491, -13.211], [-4.406, 2.216, -13.13], [0.06, 2.283, -13.11], [-4.37, 10.936, -13.112], [-4.404, 6.505, -13.096], [-2.18, 2.242, -11.648], [-2.163, 6.518, -11.656], [-2.194, 10.855, -11.571], [2.166, 6.612, -11.61], [-6.55, 6.565, -11.519], [-6.541, 8.789, -10.04], [-2.179, 4.382, -10.052], [2.179, 8.794, -10.079], [-2.176, 8.676, -10.051], [-6.576, 4.334, -10.041], [-4.38, 4.365, -8.508], [-4.364, 8.737, -8.495], [0.01, 4.381, -8.501], [0.008, 8.743, -8.506], [4.354, 8.743, -8.501], [-4.37, 2.184, -6.957], [-4.371, 6.549, -6.957], [-4.369, 10.926, -6.956], [0.001, 2.191, -6.959], [0.003, 6.562, -6.954], [2.185, 6.555, -5.408], [-2.185, 2.185, -5.408], [-2.185, 6.555, -5.408], [-2.185, 10.925, -5.408], [-6.555, 6.555, -5.408], [2.185, 8.74, -3.863], [-2.185, 4.37, -3.863], [-2.185, 8.74, -3.863], [-6.555, 4.37, -3.863], [2.185, 4.37, -3.863], [-4.37, 8.74, -2.318], [0.0, 0.0, -2.318], [0.0, 4.37, -2.318], [0.0, 8.74, -2.318], [-4.37, 4.37, -2.318], [-4.37, 10.925, -0.772], [0.0, 2.185, -0.772], [0.0, 6.555, -0.772], [-4.37, 2.185, -0.772], [-4.37, 6.555, -0.772], [-2.185, 6.555, 0.772], [-2.185, 10.925, 0.772], [-6.555, 6.555, 0.772], [2.185, 6.555, 0.772], [-2.185, 2.185, 0.772], [-2.185, 8.74, 2.318], [-6.555, 4.37, 2.318], [2.185, 4.37, 2.318], [2.185, 8.74, 2.318], [-2.185, 4.37, 2.318], [0.0, 4.37, 3.863], [0.0, 8.74, 3.863], [-4.37, 4.37, 3.863], [-4.37, 8.74, 3.863], [-4.37, 13.11, 3.863], [0.0, 6.555, 5.408], [-4.37, 2.185, 5.408], [-4.37, 6.555, 5.408], [-4.37, 10.925, 5.408], [0.0, 2.185, 5.408], [-6.555, 6.564, 6.939], [2.186, 6.573, 6.95], [-2.187, 2.187, 6.962], [-2.185, 6.543, 6.96], [-2.189, 10.904, 6.952], [-6.596, 4.37, 8.452], [-2.153, 4.366, 8.522], [2.147, 8.741, 8.527], [-6.481, 8.753, 8.484], [-2.204, 8.724, 8.532], [-4.413, 4.412, 9.973], [4.348, 8.698, 10.039], [0.097, 4.357, 10.014], [-4.358, 8.742, 10.135], [-0.039, 8.721, 10.095], [0.1, 2.159, 11.529], [-4.509, 2.252, 11.524], [-4.454, 6.516, 11.613], [-4.296, 10.942, 11.667], [0.043, 6.503, 11.592], [-6.595, 5.927, 13.438], [-2.149, 11.556, 13.499], [-2.201, 2.696, 13.013], [-2.201, 5.864, 13.211], [2.216, 6.769, 13.421], [2.147, 9.289, 15.052], [-2.741, 7.866, 15.336], [-5.104, 9.575, 15.545], [-4.761, 4.978, 15.736], [-3.941, 12.492, 15.788], [-1.713, 3.956, 15.629], [0.109, 6.693, 15.678], [-0.618, 10.182, 15.646], [-7.47, 7.574, 15.736], [-3.993, 3.022, 18.147], [-0.804, 1.802, 17.761], [-6.733, 4.708, 18.198], [-1.498, 8.912, 18.263], [1.908, 7.887, 17.918], [-4.138, 10.627, 18.386], [-2.368, 5.818, 17.988], [0.812, 4.972, 18.27], [-5.08, 7.455, 17.891], [-1.846, 11.238, 20.566], [1.131, 9.632, 20.28], [-4.703, 12.791, 20.789], [-3.596, 8.0, 20.572], [-0.662, 6.851, 20.551], [-6.122, 9.874, 20.714], [-4.006, 4.897, 20.918], [-1.33, 3.601, 20.271], [-7.168, 6.883, 20.324]]}, "structure_relaxed_in_r2scan": {"lattice_angstrom": [[4.37, 8.74, 0.0], [-8.74, 4.37, 0.0], [-2.079, 3.614, 40.744]], "species": ["In", "In", "In", "In", "In", "In", "In", "In", "In", "In", "In", "In", "In", "In", "In", "Sb", "Sb", "Sb", "Sb", "Sb", "Al", "Al", "Al", "Al", "Al", "Sb", "Sb", "Sb", "Sb", "Sb", "Al", "Al", "Al", "Al", "Al", "Sb", "Sb", "Sb", "Sb", "Sb", "Al", "Al", "Al", "Al", "Al", "Sb", "Sb", "Sb", "Sb", "Sb", "Al", "Al", "Al", "Al", "Al", "Sb", "Sb", "Sb", "Sb", "Sb", "Al", "Al", "Al", "Al", "Al", "Sb", "Sb", "Sb", "Sb", "Sb", "Al", "Al", "Al", "Al", "Al", "Sb", "Sb", "Sb", "Sb", "Sb", "Al", "Al", "Al", "Al", "Al", "Sb", "Sb", "Sb", "Sb", "Sb", "Al", "Al", "Al", "Al", "Al", "Sb", "Sb", "Sb", "Sb", "Sb", "In", "In", "In", "In", "In", "In", "In", "In", "In", "In", "In", "In", "In", "In", "In", "In", "In", "In", "In", "In", "In", "In", "In", "In", "In", "In", "In", "In", "In", "In", "In", "In"], "cartesian_positions_angstrom": [[-0.016, 9.716, -17.881], [-5.29, 8.166, -17.612], [-3.852, 11.231, -17.699], [1.722, 6.303, -17.795], [-1.264, 5.92, -17.313], [-6.717, 5.238, -17.369], [-3.67, 3.93, -17.383], [-0.558, 2.889, -17.221], [2.666, 8.883, -16.517], [-2.464, 8.545, -16.384], [-8.167, 4.407, -14.688], [-5.158, 4.328, -14.827], [0.168, 8.757, -14.884], [0.823, 4.247, -14.949], [-4.969, 8.67, -14.665], [0.037, 6.447, -13.253], [-4.386, 2.193, -13.116], [0.05, 2.252, -13.034], [-4.364, 10.906, -13.074], [-4.39, 6.437, -13.087], [-2.184, 2.223, -11.593], [-2.14, 6.491, -11.656], [-2.173, 10.832, -11.555], [2.156, 6.582, -11.6], [-6.536, 6.528, -11.496], [-6.538, 8.763, -10.026], [-2.174, 4.374, -10.023], [2.173, 8.761, -10.055], [-2.171, 8.651, -10.045], [-6.558, 4.306, -10.017], [-4.371, 4.359, -8.488], [-4.358, 8.728, -8.493], [0.018, 4.364, -8.489], [0.005, 8.726, -8.494], [4.36, 8.724, -8.497], [-4.368, 2.173, -6.949], [-4.373, 6.547, -6.947], [-4.368, 10.915, -6.948], [-0.0, 2.174, -6.953], [0.003, 6.548, -6.944], [2.185, 6.555, -5.408], [-2.185, 2.185, -5.408], [-2.185, 6.555, -5.408], [-2.185, 10.925, -5.408], [-6.555, 6.555, -5.408], [2.185, 8.74, -3.863], [-2.185, 4.37, -3.863], [-2.185, 8.74, -3.863], [-6.555, 4.37, -3.863], [2.185, 4.37, -3.863], [-4.37, 8.74, -2.318], [0.0, 0.0, -2.318], [0.0, 4.37, -2.318], [0.0, 8.74, -2.318], [-4.37, 4.37, -2.318], [-4.37, 10.925, -0.772], [0.0, 2.185, -0.772], [0.0, 6.555, -0.772], [-4.37, 2.185, -0.772], [-4.37, 6.555, -0.772], [-2.185, 6.555, 0.772], [-2.185, 10.925, 0.772], [-6.555, 6.555, 0.772], [2.185, 6.555, 0.772], [-2.185, 2.185, 0.772], [-2.185, 8.74, 2.318], [-6.555, 4.37, 2.318], [2.185, 4.37, 2.318], [2.185, 8.74, 2.318], [-2.185, 4.37, 2.318], [0.0, 4.37, 3.863], [0.0, 8.74, 3.863], [-4.37, 4.37, 3.863], [-4.37, 8.74, 3.863], [-4.37, 13.11, 3.863], [0.0, 6.555, 5.408], [-4.37, 2.185, 5.408], [-4.37, 6.555, 5.408], [-4.37, 10.925, 5.408], [0.0, 2.185, 5.408], [-6.555, 6.555, 6.936], [2.188, 6.564, 6.942], [-2.186, 2.186, 6.953], [-2.184, 6.545, 6.948], [-2.188, 10.918, 6.942], [-6.59, 4.368, 8.457], [-2.158, 4.369, 8.499], [2.151, 8.738, 8.5], [-6.485, 8.745, 8.466], [-2.204, 8.731, 8.493], [-4.396, 4.407, 9.971], [4.338, 8.696, 10.023], [0.088, 4.373, 9.983], [-4.348, 8.732, 10.092], [-0.042, 8.725, 10.043], [0.102, 2.172, 11.49], [-4.489, 2.235, 11.491], [-4.452, 6.522, 11.6], [-4.313, 10.922, 11.633], [0.02, 6.52, 11.548], [-6.612, 5.924, 13.406], [-2.164, 11.648, 13.393], [-2.187, 2.602, 13.009], [-2.202, 5.86, 13.179], [2.197, 6.836, 13.349], [2.038, 9.258, 15.073], [-2.766, 7.723, 15.496], [-5.005, 9.674, 15.596], [-4.792, 5.32, 15.792], [-3.947, 12.542, 15.77], [-1.83, 3.993, 15.584], [0.158, 6.591, 15.66], [-0.842, 10.092, 15.513], [-7.448, 7.769, 15.636], [-4.039, 3.023, 17.841], [-0.735, 1.881, 17.72], [-6.709, 4.771, 18.226], [-1.418, 8.856, 18.287], [1.837, 7.93, 17.931], [-4.214, 10.763, 18.571], [-2.442, 5.829, 18.276], [0.801, 5.005, 18.466], [-5.225, 7.615, 18.113], [-1.68, 11.35, 20.469], [1.13, 9.766, 20.19], [-4.747, 12.602, 21.077], [-3.404, 8.172, 20.659], [-0.625, 6.632, 20.919], [-6.179, 9.73, 21.059], [-3.815, 4.928, 21.116], [-1.27, 3.445, 20.377], [-7.175, 6.668, 20.601]]}}, {"contact_face": "(001)", "contact_strains_percent": [-4.7, -4.7], "area_angstrom2": 38.2, "formula": "Al16In21Sb18", "electron_barrier_eV": 1.11, "hole_barrier_eV": 0.46, "interface_energy_J_per_m2": 0.35, "k_mesh": [4, 4, 1], "largest_force_eV_per_angstrom": 0.092, "relaxation_settled": true, "thickest_mixed_layer_angstrom": 0.0, "contact_atoms": 21, "contact_atoms_over_3.6_angstrom_from_the_semiconductors": 17, "structure_from_the_learned_potential": {"lattice_angstrom": [[4.37, 4.37, 0.0], [-4.37, 4.37, 0.0], [0.003, 0.042, 41.83]], "species": ["In", "In", "In", "In", "In", "In", "In", "Sb", "Sb", "Al", "Al", "Sb", "Sb", "Al", "Al", "Sb", "Sb", "Al", "Al", "Sb", "Sb", "Al", "Al", "Sb", "Sb", "Al", "Al", "Sb", "Sb", "Al", "Al", "Sb", "Sb", "Al", "Al", "Sb", "Sb", "Al", "Al", "Sb", "Sb", "In", "In", "In", "In", "In", "In", "In", "In", "In", "In", "In", "In", "In", "In"], "cartesian_positions_angstrom": [[2.188, 2.295, -18.156], [2.207, 6.409, -18.204], [-0.238, 4.357, -17.852], [-4.108, 4.339, -17.856], [2.191, 4.384, -15.868], [-0.685, 4.377, -14.832], [-3.682, 4.374, -14.836], [0.001, 2.19, -13.141], [0.0, 6.563, -13.138], [2.186, 6.476, -11.602], [2.183, 2.273, -11.604], [-2.186, 4.374, -10.125], [2.186, 4.374, -9.976], [-0.042, 4.372, -8.504], [-4.329, 4.372, -8.506], [0.001, 2.187, -6.957], [0.001, 6.557, -6.957], [-2.185, 2.185, -5.408], [2.185, 2.185, -5.408], [-2.185, 4.37, -3.863], [2.185, 4.37, -3.863], [0.0, 0.0, -2.318], [0.0, 4.37, -2.318], [0.0, 2.185, -0.772], [0.0, 6.555, -0.772], [2.185, 6.555, 0.772], [2.185, 2.185, 0.772], [-2.185, 4.37, 2.318], [2.185, 4.37, 2.318], [0.0, 0.0, 3.863], [0.0, 4.37, 3.863], [0.0, 2.185, 5.408], [0.0, 6.555, 5.408], [-2.187, 2.182, 6.95], [2.184, 2.186, 6.95], [-2.184, 4.369, 8.499], [2.187, 4.37, 8.506], [-4.366, 4.367, 10.047], [-0.002, 4.367, 10.046], [-0.0, 6.551, 11.58], [-0.001, 2.183, 11.58], [2.185, 6.531, 13.386], [2.185, 2.214, 13.384], [-2.306, 4.376, 15.4], [2.109, 4.367, 15.451], [-0.09, 2.213, 15.971], [-0.077, 6.525, 15.971], [3.873, 4.378, 18.448], [2.094, 6.968, 18.266], [2.1, 1.779, 18.254], [0.33, 4.37, 18.534], [2.232, 4.378, 21.188], [0.006, 6.536, 21.222], [0.04, 2.198, 21.216], [-2.185, 4.358, 20.992]]}, "structure_relaxed_in_r2scan": {"lattice_angstrom": [[4.37, 4.37, 0.0], [-4.37, 4.37, 0.0], [0.197, 0.06, 41.311]], "species": ["In", "In", "In", "In", "In", "In", "In", "Sb", "Sb", "Al", "Al", "Sb", "Sb", "Al", "Al", "Sb", "Sb", "Al", "Al", "Sb", "Sb", "Al", "Al", "Sb", "Sb", "Al", "Al", "Sb", "Sb", "Al", "Al", "Sb", "Sb", "Al", "Al", "Sb", "Sb", "Al", "Al", "Sb", "Sb", "In", "In", "In", "In", "In", "In", "In", "In", "In", "In", "In", "In", "In", "In"], "cartesian_positions_angstrom": [[2.244, 2.239, -17.951], [2.242, 6.482, -17.954], [-0.045, 4.36, -17.85], [-4.208, 4.356, -17.809], [2.249, 4.363, -15.513], [-0.675, 4.371, -14.856], [-3.574, 4.371, -14.815], [-0.012, 2.179, -13.131], [-0.012, 6.562, -13.131], [2.174, 6.486, -11.593], [2.174, 2.255, -11.593], [-2.188, 4.371, -10.103], [2.181, 4.371, -9.986], [-0.031, 4.371, -8.5], [-4.344, 4.371, -8.501], [-0.001, 2.185, -6.952], [-0.001, 6.556, -6.953], [-2.185, 2.185, -5.408], [2.185, 2.185, -5.408], [-2.185, 4.37, -3.863], [2.185, 4.37, -3.863], [0.0, 0.0, -2.318], [0.0, 4.37, -2.318], [0.0, 2.185, -0.772], [0.0, 6.555, -0.772], [2.185, 6.555, 0.772], [2.185, 2.185, 0.772], [-2.185, 4.37, 2.318], [2.185, 4.37, 2.318], [0.0, 0.0, 3.863], [0.0, 4.37, 3.863], [0.0, 2.185, 5.408], [0.0, 6.555, 5.408], [-2.178, 2.189, 6.953], [2.191, 2.182, 6.953], [-2.136, 4.37, 8.509], [2.233, 4.37, 8.495], [-4.322, 4.371, 10.051], [0.065, 4.372, 10.05], [0.078, 6.556, 11.589], [0.077, 2.186, 11.587], [2.277, 6.6, 13.386], [2.275, 2.134, 13.384], [-2.732, 4.362, 15.399], [1.811, 4.359, 15.26], [-0.363, 2.303, 16.057], [-0.357, 6.39, 16.055], [3.439, 4.345, 17.985], [1.82, 7.092, 18.198], [1.827, 1.61, 18.194], [0.21, 4.343, 18.485], [2.51, 4.418, 21.114], [0.284, 6.567, 21.036], [0.285, 2.262, 21.049], [-1.957, 4.417, 21.076]]}}], "notes_on_the_results": {"notes": ["in cells 1, 2 and 3 the two interfaces together are rich in the semiconductor's anions, as the search could choose among a face's endings and add atoms; a real contact with fewer to draw on could have another barrier", "the search could add or remove atoms at the chemical potentials given, as if from a reservoir, and the interface energy includes what that gained; had the two crystals been their only source, with pure elements left over, the same cells would give 0.44 J/m², or less if those elements reacted in turn", "the learned potential has this contact's own cell up to 4% from r²SCAN's, so its choice of cells, and the strain energy that the interface energy rests on, are less sure"]}, "run_times": ["structure search with the learned potential PET-MAD, 4 runs (55 to 134 atoms): 242 to 512 s each on 16 vCPUs (Intel Xeon).", "r²SCAN relaxation in our DFT code, 3 runs (55 to 132 atoms): 69 to 490 s each on 16 vCPUs (Intel Xeon).", "r²SCAN single point in our DFT code (56 atoms): 127 s on 16 vCPUs (Intel Xeon).", "r²SCAN single point in our DFT code (132 atoms): 122 s on 60 vCPUs (Intel Xeon).", "r²SCAN single point in our DFT code (55 atoms): 97 s on 16 vCPUs (Intel Xeon)."]}